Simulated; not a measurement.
{"formula": "BiHfZrO6", "space_group": "Cmm2", "property": "electric field gradients and quadrupole couplings", "method": {"name": "r²SCAN", "program": "dft", "known_error": "In our tests on 74 crystals, 83 quadrupole couplings of various elements lay typically 10% from the measured ones, and within 25% four times in five, though small ones can be far off."}, "notes": ["The gradients are for atoms at rest. Vzz is the tensor's principal value of largest size. A coupling is the size of eQVzz/h, for the isotope's tabulated quadrupole moment Q (Stone, IAEA, INDC(NDS)-0833, 2021, and for Bi arXiv:2503.19488). A site's number counts its element's sites in the structure's order. The gradients are calculated with harder PAW data than usual, which can change the gradients at elements other than Bi by about a tenth.", "Spin–orbit coupling is left out, which can move the gradients at and beside Bi and Hf. In our tests it moved some heavy elements' by next to nothing, and Bi's in Bi₂Se₃ by over half."], "caution": "Some of these results are doubtful; see the notes after them.", "values": {"sites": {"Bi1": {"Vzz_1e21_V_per_m2": 10.3, "asymmetry": 0.67, "Vzz_axis": "along a", "isotope": "209Bi", "quadrupole_coupling_size_MHz": 105, "highest_NQR_line_MHz": 16.9}, "Bi2": {"Vzz_1e21_V_per_m2": -8.26, "asymmetry": 0.42, "Vzz_axis": "along c", "isotope": "209Bi", "quadrupole_coupling_size_MHz": 84.3, "highest_NQR_line_MHz": 13.9}, "Hf1": {"Vzz_1e21_V_per_m2": 10.5, "asymmetry": 1.0, "isotope": "177Hf", "quadrupole_coupling_size_MHz": 855, "highest_NQR_line_MHz": 164}, "Hf2": {"Vzz_1e21_V_per_m2": 23.0, "asymmetry": 0.16, "isotope": "177Hf", "quadrupole_coupling_size_MHz": 1877, "highest_NQR_line_MHz": 401}, "Zr1": {"Vzz_1e21_V_per_m2": -5.82, "asymmetry": 0.9, "isotope": "91Zr", "quadrupole_coupling_size_MHz": 24.8, "highest_NQR_line_MHz": 6.66}, "Zr2": {"Vzz_1e21_V_per_m2": 13.1, "asymmetry": 0.29, "isotope": "91Zr", "quadrupole_coupling_size_MHz": 55.8, "highest_NQR_line_MHz": 16.5}, "O1": {"Vzz_1e21_V_per_m2": 9.85, "asymmetry": 0.14, "isotope": "17O", "quadrupole_coupling_size_MHz": 6.1, "highest_NQR_line_MHz": 1.82}, "O2": {"Vzz_1e21_V_per_m2": 2.86, "asymmetry": 0.16, "isotope": "17O", "quadrupole_coupling_size_MHz": 1.77, "highest_NQR_line_MHz": 0.528}, "O3": {"Vzz_1e21_V_per_m2": 3.03, "asymmetry": 0.12, "isotope": "17O", "quadrupole_coupling_size_MHz": 1.87, "highest_NQR_line_MHz": 0.56}, "O4": {"Vzz_1e21_V_per_m2": 10.5, "asymmetry": 0.54, "isotope": "17O", "quadrupole_coupling_size_MHz": 6.48, "highest_NQR_line_MHz": 1.85}, "O5": {"Vzz_1e21_V_per_m2": 10.2, "asymmetry": 0.52, "isotope": "17O", "quadrupole_coupling_size_MHz": 6.3, "highest_NQR_line_MHz": 1.8}, "O6": {"Vzz_1e21_V_per_m2": -1.51, "asymmetry": 0.77, "isotope": "17O", "quadrupole_coupling_size_MHz": 0.933, "highest_NQR_line_MHz": 0.257}}}, "structure": {"cell": {"a": 6.924, "b": 7.049, "c": 9.979}, "sites": [["Bi", "2a", 0, 0, 0], ["Bi", "2b", 0, 0.5, 0.4992], ["Hf", "2a", 0, 0, 0.3345], ["Hf", "2b", 0, 0.5, 0.8337], ["Zr", "2a", 0, 0, 0.6664], ["Zr", "2b", 0, 0.5, 0.1636], ["O", "4d", 0.1936, 0, 0.4989], ["O", "4d", 0.2033, 0, 0.1883], ["O", "4d", 0.2042, 0, 0.8124], ["O", "4e", 0, 0.3028, 0.338], ["O", "4e", 0, 0.3055, 0.6625], ["O", "4e", 0, 0.3228, 0.9977]], "relaxed_in": "r²SCAN", "starting_structure": "a calculated one from the Alexandria database"}, "ground_state": {"method": "r²SCAN", "program": "dft", "energy_above_hull_meV_per_atom": 87, "magnetic_order": "none"}, "notes_on_the_results": {"notes": ["By Löwdin's projections, Bi1's p orbital along the axis of Vzz holds 0.49 electrons, and the two across it 0.51 each on average; Bi2's p orbital along the axis of Vzz holds 0.55 electrons, and the two across it 0.54 each on average. These counts move charge from anions to cations, so they compare only between sites with like neighbours, and to about 0.03 electron. In our tests an imbalance of under 0.2 electron followed the gradient poorly.", "Where the asymmetry is near 1, Vzz's sign and axis say little.", "The remaining notes are on the crystal's structure and ground state.", "At its size, the gap in r²SCAN is typically 20 to 40% too narrow, by our tests, and can be under half the real one."]}, "run_times": {"this_property": ["r²SCAN single point with electric field gradients (18 atoms, 180 k-points, 800 eV cutoff): 2.7 min on 4 vCPUs (Intel Xeon).", "r²SCAN single point (18 atoms, 180 k-points): 71 s on 4 vCPUs (Intel Xeon).", "Together these used 16 vCPU-minutes."]}}